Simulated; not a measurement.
{"formula": "ScIr2Ga7", "space_group": "I4/mmm", "property": "electric field gradients and quadrupole couplings", "method": {"name": "r²SCAN", "program": "dft", "known_error": "These runs use's own PAW data, which differ from the ground state's."}, "notes": ["The gradients are for atoms at rest. Vzz is the tensor's principal value of largest size. A coupling is the size of eQVzz/h, for the isotope's tabulated quadrupole moment Q (Stone, IAEA, INDC(NDS)-0833, 2021). A site's number counts its element's sites in the structure's order.", "Spin–orbit coupling is left out, which can move the gradients at and beside Ir. In our tests it moved some heavy elements' by next to nothing, and Bi's in Bi₂Se₃ by over half."], "caution": "Some of these results are doubtful; see the notes after them.", "structure": {"cell": {"a": 4.153, "c": 19.749}, "sites": [["Sc", "2a", 0, 0, 0], ["Ir", "4e", 0, 0, 0.1696], ["Ga", "2b", 0, 0, 0.5], ["Ga", "4d", 0, 0.5, 0.25], ["Ga", "8g", 0, 0.5, 0.1023]], "relaxed_in": "r²SCAN", "starting_structure": "a calculated one, made by putting other elements into a structure from the Materials Project or the Crystallography Open Database and relaxing it with the learned potential PET-OMat"}, "values": {"sites": {"Sc": {"Vzz_1e21_V_per_m2": -0.63, "asymmetry": 0.0, "isotope": "45Sc", "quadrupole_coupling_size_MHz": 3.33, "highest_NQR_line_MHz": 0.713}, "Ir": {"Vzz_1e21_V_per_m2": -7.12, "asymmetry": 0.0, "Vzz_axis": "along c", "isotope": "191Ir", "quadrupole_coupling_size_MHz": 141, "highest_NQR_line_MHz": 70.3}, "Ga1": {"Vzz_1e21_V_per_m2": 5.05, "asymmetry": 0.0, "isotope": "69Ga", "quadrupole_coupling_size_MHz": 20.9, "highest_NQR_line_MHz": 10.4}, "Ga2": {"Vzz_1e21_V_per_m2": -1.83, "asymmetry": 0.0, "isotope": "69Ga", "quadrupole_coupling_size_MHz": 7.59, "highest_NQR_line_MHz": 3.79}, "Ga3": {"Vzz_1e21_V_per_m2": 12.6, "asymmetry": 0.59, "isotope": "69Ga", "quadrupole_coupling_size_MHz": 52.0, "highest_NQR_line_MHz": 27.4}}}, "ground_state": {"method": "r²SCAN", "program": "dft", "energy_above_hull_meV_per_atom": 49, "magnetic_order": "none"}, "notes_on_the_results": {"notes": ["By Löwdin's projections in the DFT code, Ir's d orbitals hold 8.17 electrons, and dxy + dx²−y² − (dxz + dyz)/2 − dz² is +0.02, with z along the axis of Vzz. These counts move charge from anions to cations, so they compare only between sites with like neighbours, and to about 0.03 electron. A positive imbalance makes Vzz more positive, but uneven p orbitals, which aren't counted, often outweigh it.", "The gradient at Ir is less sure than the known error says.", "At Sc, Ga1, Ga2 and Ga3, a coarser mesh of k-points may change the gradient by up to a quarter, or by 0.04 × 10²¹ V/m² where it is small."]}, "run_times": {"this_property": ["r²SCAN single point with electric field gradients (10 atoms, 2,352 k-points): 23 s on 4 vCPUs (AMD EPYC).", "r²SCAN single point with electric field gradients on a coarser k-mesh as a check (10 atoms, 1,125 k-points): 56 s on 4 vCPUs (Intel Xeon).", "r²SCAN single point (10 atoms, 576 k-points): 22 s on 4 vCPUs (AMD EPYC).", "Together these used 6.7 vCPU-minutes."]}}